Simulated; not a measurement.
{"formula": "Hf5Ru4Pd", "space_group": "P4/mmm", "property": "electric field gradients and quadrupole couplings", "method": {"name": "r²SCAN", "program": "our DFT code", "known_error": "In our tests on 74 crystals, 83 quadrupole couplings of various elements lay typically 10% from the measured ones, and within 25% four times in five, though small ones can be far off."}, "notes": ["The gradients are for atoms at rest. Vzz is the tensor's principal value of largest size. A coupling is the size of eQVzz/h, for the isotope's tabulated quadrupole moment Q (Stone, IAEA, INDC(NDS)-0833, 2021). A site's number counts its element's sites in the structure's order.", "Spin–orbit coupling is left out, which can move the gradients at and beside Hf. In our tests it moved some heavy elements' by next to nothing, and Bi's in Bi₂Se₃ by over half.", "The gradient at Pd is what is left of large parts that cancel. In our repeats of gradients over 0.3 × 10²¹ V/m² that passed our other checks, our DFT code's and VASP's sizes differed by over a quarter at 3 of 36 sites of Pd and 12 of 55 of Pt."], "caution": "Some of these results are doubtful; see the notes after them.", "values": {"sites": {"Hf1": {"Vzz_1e21_V_per_m2": -1.59, "asymmetry": 0.0, "Vzz_axis": "along c", "isotope": "177Hf", "quadrupole_coupling_size_MHz": 129, "highest_NQR_line_MHz": 27.7}, "Hf2": {"Vzz_1e21_V_per_m2": -1.54, "asymmetry": 0.0, "Vzz_axis": "along c", "isotope": "177Hf", "quadrupole_coupling_size_MHz": 125, "highest_NQR_line_MHz": 26.9}, "Hf3": {"Vzz_1e21_V_per_m2": -1.11, "asymmetry": 0.0, "Vzz_axis": "along c", "isotope": "177Hf", "quadrupole_coupling_size_MHz": 90.5, "highest_NQR_line_MHz": 19.4}, "Ru1": {"Vzz_1e21_V_per_m2": 1.25, "asymmetry": 0.0, "isotope": "101Ru", "quadrupole_coupling_size_MHz": 13.9, "highest_NQR_line_MHz": 4.18}, "Ru2": {"Vzz_1e21_V_per_m2": 0.61, "asymmetry": 0.0, "isotope": "101Ru", "quadrupole_coupling_size_MHz": 6.79, "highest_NQR_line_MHz": 2.04}, "Pd": {"Vzz_1e21_V_per_m2": -3.01, "asymmetry": 0.0, "isotope": "105Pd", "quadrupole_coupling_size_MHz": 48.0, "highest_NQR_line_MHz": 14.4}}}, "structure": {"cell": {"a": 3.209, "c": 16.645}, "sites": [["Hf", "1a", 0, 0, 0], ["Hf", "2g", 0, 0, 0.1955], ["Hf", "2g", 0, 0, 0.3923], ["Ru", "2h", 0.5, 0.5, 0.0978], ["Ru", "2h", 0.5, 0.5, 0.2945], ["Pd", "1d", 0.5, 0.5, 0.5]], "relaxed_in": "r²SCAN", "starting_structure": "a calculated one from the Alexandria database"}, "ground_state": {"method": "r²SCAN", "program": "our DFT code", "energy_above_hull_meV_per_atom": 32, "magnetic_order": "none"}, "notes_on_the_results": {"notes": ["At Hf2, a coarser mesh of k-points changes the gradient by 8%.", "At Hf3, a coarser mesh of k-points changes the gradient by 9%.", "At Ru1, Ru2 and Pd, a coarser mesh of k-points may change the gradient by up to a quarter, or by 0.04 × 10²¹ V/m² where it is small."]}, "run_times": {"this_property": ["Our DFT code, r²SCAN single point with electric field gradients, 2 runs (10 atoms): 14 s (1,176 k-points) and 21 s (2,352 k-points) on 16 vCPUs (AMD EPYC)."]}}